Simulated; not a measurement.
{"series": "Adatoms on Si(100)-(2×1), with one H on each dimer atom", "what_changes": "the adatom", "about": "These values are gathered from the members' own records, and the series may have further members that aren't given here. A pair of members is compared in the methods that have both. The methods disagree on it if two put it in opposite orders, each by more than any stated margin, and it's otherwise too close to tell if one is within that margin. Signs are counted likewise. A percentage is null where the mean size is within the margin. Agreement between methods doesn't show that they're right.", "quantities": [{"quantity": "barrier for hopping, in the easiest direction, in eV", "methods_and_checks": ["Plane-wave PAW in the DFT code. Sites and paths were searched on a learned potential that was corrected to each member's first method, and were converged in every semilocal one, while any hybrid's values are single points. A barrier for hopping is the highest saddle on the lowest route that was found from the adatom's lowest site to a copy of it, less that site's energy. On flat faces, mostly of metals, r²SCAN+rVV10's barriers have a median error of 26% against 87 measurements, which misses our mark of 20%. Only 9 of them weren't on metals."], "members": [{"member": "Na", "note": "Its own record lists a doubt. Its lowest site leaves the surface's caps whole. One or two starts with the atom inside the surface's bonds to H gave no converged structure with such a bond open, which doesn't rule out a lower one.", "r²SCAN+rVV10": 0.076, "rev-vdW-DF2": 0.099, "PBEsol": 0.044, "HSE06": 0.066}, {"member": "Mg", "note": "Its own record lists a doubt. The search's lowest site opens no bond of the surface's caps. A separate start, with the atom inside one of the surface's bonds to H, ended with one Si–H bond open, 0.05 eV higher in r²SCAN+rVV10. That is only a local minimum, and the search itself converged a lower one with such a bond open, 0.13 eV under its lowest site.", "PBEsol": 0.149}, {"member": "Al", "note": "Its own record lists a doubt, and the adatom is only metastable on the surface. The search's lowest site opens no bond of the surface's caps. A separate start, with the atom inside one of the surface's bonds to H, ended with one Si–H bond open, 0.15 eV lower in r²SCAN+rVV10. So any barriers are those of a metastable adatom (though in PBEsol the search's site stays the lower), and the barrier to that reaction wasn't calculated. Any adsorption energy in this series is that of the opened structure in r²SCAN+rVV10 and rev-vdW-DF2, and otherwise the site's.", "r²SCAN+rVV10": 0.087, "rev-vdW-DF2": 0.089, "PBEsol": 0.099, "HSE06": 0.101}, {"member": "V", "note": "Its own record lists a doubt. The search's lowest site opens no bond of the surface's caps. A separate start, with the atom inside one of the surface's bonds to H, ended with one Si–H bond open, 0.80 eV higher in r²SCAN+rVV10. That is only a local minimum, and the search itself converged a lower one with such a bond open, 0.46 eV above its lowest site.", "r²SCAN+rVV10": 0.972, "rev-vdW-DF2": 0.95, "PBEsol": 1.18, "HSE06": 0.822}, {"member": "Cr", "note": "Its own record lists a doubt, and the adatom is only metastable on the surface. The search's lowest site opens no bond of the surface's caps. A separate start, with the atom inside one of the surface's bonds to H, ended with one Si–H bond open, 0.39 eV higher in r²SCAN+rVV10. That is only a local minimum, and other such structures, which can be far lower, weren't sought.", "r²SCAN+rVV10": 0.329, "rev-vdW-DF2": 0.515, "PBEsol": 0.797, "HSE06": 0.167}, {"member": "Co", "note": "Its own record lists a doubt. The search's lowest site opens no bond of the surface's caps. A separate start, with the atom inside one of the surface's bonds to H, ended with one Si–H bond open, 2.14 eV higher in r²SCAN+rVV10. That is only a local minimum, and other such structures, which can be far lower, weren't sought.", "r²SCAN+rVV10": 0.858, "rev-vdW-DF2": 1.012, "PBEsol": 1.246, "HSE06": 0.608}, {"member": "Zn", "note": "Its own record lists a doubt, and the adatom is only metastable on the surface. The search's lowest site opens no bond of the surface's caps. A separate start, with the atom inside one of the surface's bonds to H, ended with one Si–H bond open, 0.26 eV lower in r²SCAN+rVV10. So any barriers are those of a metastable adatom, and the barrier to that reaction wasn't calculated. Any adsorption energy in this series is that of the opened structure.", "r²SCAN+rVV10": 0.191, "rev-vdW-DF2": 0.06, "PBEsol": 0.299}, {"member": "Ga", "note": "Its own record lists a doubt. The search's lowest site opens no bond of the surface's caps. A separate start, with the atom inside one of the surface's bonds to H, ended with one Si–H bond open, 0.21 eV higher in r²SCAN+rVV10. That is only a local minimum, and other such structures, which can be far lower, weren't sought.", "r²SCAN+rVV10": 0.125, "rev-vdW-DF2": 0.121, "PBEsol": 0.026, "HSE06": 0.111}, {"member": "Ge", "note": "Its own record lists a doubt. The search's lowest site opens no bond of the surface's caps. A separate start, with the atom inside one of the surface's bonds to H, ended with one Si–H bond open, 0.31 eV higher in r²SCAN+rVV10. That is only a local minimum, and other such structures, which can be far lower, weren't sought.", "r²SCAN+rVV10": 1.155, "rev-vdW-DF2": 1.097, "PBEsol": 0.914, "HSE06": 1.192}, {"member": "Pd", "note": "Its own record lists a doubt, and the adatom is only metastable on the surface. A rearranged structure has an adsorption energy of -4.07 eV in r²SCAN+rVV10. Its lowest site leaves the surface's caps whole. One or two starts with the atom inside the surface's bonds to H gave no converged structure with such a bond open, which doesn't rule out a lower one.", "r²SCAN+rVV10": 0.505, "rev-vdW-DF2": 0.482, "PBEsol": 0.54, "HSE06": 0.492}, {"member": "Ag", "note": "Its own record lists a doubt. The search's lowest site opens no bond of the surface's caps. A separate start, with the atom inside one of the surface's bonds to H, ended with one Si–H bond open, 0.75 eV higher in r²SCAN+rVV10. That is only a local minimum, and other such structures, which can be far lower, weren't sought.", "r²SCAN+rVV10": 0.081, "rev-vdW-DF2": 0.086, "PBEsol": 0.254}, {"member": "In", "note": "Its own record lists a doubt. The search's lowest site opens no bond of the surface's caps. A separate start, with the atom inside one of the surface's bonds to H, ended with one Si–H bond open, 0.57 eV higher in r²SCAN+rVV10. That is only a local minimum, and other such structures, which can be far lower, weren't sought.", "r²SCAN+rVV10": 0.262, "rev-vdW-DF2": 0.289, "PBEsol": 0.262, "HSE06": 0.241}, {"member": "Sn", "note": "Its own record lists a doubt. The search's lowest site opens no bond of the surface's caps. A separate start, with the atom inside one of the surface's bonds to H, ended with one Si–H bond open, 0.50 eV higher in r²SCAN+rVV10. That is only a local minimum, and other such structures, which can be far lower, weren't sought.", "r²SCAN+rVV10": 1.581, "rev-vdW-DF2": 1.611, "PBEsol": 1.24, "HSE06": 1.592}, {"member": "Sb", "note": "Its own record lists a doubt. The search's lowest site opens no bond of the surface's caps. A separate start, with the atom inside one of the surface's bonds to H, ended with one Si–H bond open, 0.67 eV higher in r²SCAN+rVV10. That is only a local minimum, and other such structures, which can be far lower, weren't sought.", "r²SCAN+rVV10": 1.964, "rev-vdW-DF2": 1.8, "PBEsol": 1.534, "HSE06": 1.946}, {"member": "Au", "note": "Its own record lists a doubt. The search's lowest site opens no bond of the surface's caps. A separate start, with the atom inside one of the surface's bonds to H, ended with one Si–H bond open, 0.57 eV higher in r²SCAN+rVV10. That is only a local minimum, and other such structures, which can be far lower, weren't sought.", "r²SCAN+rVV10": 0.909, "rev-vdW-DF2": 0.85, "HSE06": 0.848}, {"member": "Pb", "note": "Its own record lists a doubt. The search's lowest site opens no bond of the surface's caps. A separate start, with the atom inside one of the surface's bonds to H, ended with one Si–H bond open, 0.52 eV higher in r²SCAN+rVV10. That is only a local minimum, and other such structures, which can be far lower, weren't sought.", "r²SCAN+rVV10": 1.467, "rev-vdW-DF2": 1.512, "PBEsol": 1.351, "HSE06": 1.493}, {"member": "Bi", "note": "Its own record lists a doubt. The search's lowest site opens no bond of the surface's caps. A separate start, with the atom inside one of the surface's bonds to H, ended with one Si–H bond open, 0.71 eV higher in r²SCAN+rVV10. That is only a local minimum, and other such structures, which can be far lower, weren't sought.", "r²SCAN+rVV10": 1.843, "rev-vdW-DF2": 1.705, "PBEsol": 1.566, "HSE06": 1.904}], "agreement": {"margin": 0.02, "all methods": {"on_each_member's_sign": {"agree": 16, "disagree": 0}, "on_each_pair's_order": {"agree": 98, "disagree": 16, "too_close_to_tell": 6}}, "rev-vdW-DF2 against r²SCAN+rVV10": {"on_each_member's_sign": {"agree": 16, "disagree": 0}, "on_each_pair's_order": {"agree": 110, "disagree": 7, "too_close_to_tell": 3}, "mean_difference": -0.00794, "mean_absolute_difference_as_percent_of_the_mean_size": 8.6, "mean_absolute_difference_in_changes_between_members_as_percent_of_their_mean_size": 13.8}, "PBEsol against r²SCAN+rVV10": {"on_each_member's_sign": {"agree": 15, "disagree": 0}, "on_each_pair's_order": {"agree": 90, "disagree": 9, "too_close_to_tell": 6}, "mean_difference": -0.0096, "mean_absolute_difference_as_percent_of_the_mean_size": 25.5, "mean_absolute_difference_in_changes_between_members_as_percent_of_their_mean_size": 37.9}, "HSE06 against r²SCAN+rVV10": {"on_each_member's_sign": {"agree": 14, "disagree": 0}, "on_each_pair's_order": {"agree": 87, "disagree": 2, "too_close_to_tell": 2}, "mean_difference": -0.0393, "mean_absolute_difference_as_percent_of_the_mean_size": 7.0, "mean_absolute_difference_in_changes_between_members_as_percent_of_their_mean_size": 12.0}}}, {"quantity": "barrier for hopping, in any other direction, in eV", "methods_and_checks": ["Plane-wave PAW in the DFT code. Sites and paths were searched on a learned potential that was corrected to each member's first method, and were converged in every semilocal one, while any hybrid's values are single points. A barrier for hopping is the highest saddle on the lowest route that was found from the adatom's lowest site to a copy of it, less that site's energy. On flat faces, mostly of metals, r²SCAN+rVV10's barriers have a median error of 26% against 87 measurements, which misses our mark of 20%. Only 9 of them weren't on metals."], "members": [{"member": "Na", "note": "Its own record lists a doubt. Its lowest site leaves the surface's caps whole. One or two starts with the atom inside the surface's bonds to H gave no converged structure with such a bond open, which doesn't rule out a lower one.", "r²SCAN+rVV10": 0.37, "rev-vdW-DF2": 0.342, "PBEsol": 0.325, "HSE06": 0.305}, {"member": "Al", "note": "Its own record lists a doubt, and the adatom is only metastable on the surface. The search's lowest site opens no bond of the surface's caps. A separate start, with the atom inside one of the surface's bonds to H, ended with one Si–H bond open, 0.15 eV lower in r²SCAN+rVV10. So any barriers are those of a metastable adatom (though in PBEsol the search's site stays the lower), and the barrier to that reaction wasn't calculated. Any adsorption energy in this series is that of the opened structure in r²SCAN+rVV10 and rev-vdW-DF2, and otherwise the site's.", "r²SCAN+rVV10": 0.333, "rev-vdW-DF2": 0.296, "PBEsol": 0.524, "HSE06": 0.238}, {"member": "V", "note": "Its own record lists a doubt. The search's lowest site opens no bond of the surface's caps. A separate start, with the atom inside one of the surface's bonds to H, ended with one Si–H bond open, 0.80 eV higher in r²SCAN+rVV10. That is only a local minimum, and the search itself converged a lower one with such a bond open, 0.46 eV above its lowest site.", "r²SCAN+rVV10": 1.187, "PBEsol": 1.211, "HSE06": 0.954}, {"member": "Zn", "note": "Its own record lists a doubt, and the adatom is only metastable on the surface. The search's lowest site opens no bond of the surface's caps. A separate start, with the atom inside one of the surface's bonds to H, ended with one Si–H bond open, 0.26 eV lower in r²SCAN+rVV10. So any barriers are those of a metastable adatom, and the barrier to that reaction wasn't calculated. Any adsorption energy in this series is that of the opened structure.", "r²SCAN+rVV10": 0.197, "rev-vdW-DF2": 0.072, "PBEsol": 0.314}, {"member": "Ga", "note": "Its own record lists a doubt. The search's lowest site opens no bond of the surface's caps. A separate start, with the atom inside one of the surface's bonds to H, ended with one Si–H bond open, 0.21 eV higher in r²SCAN+rVV10. That is only a local minimum, and other such structures, which can be far lower, weren't sought.", "r²SCAN+rVV10": 0.268, "rev-vdW-DF2": 0.271, "PBEsol": 0.374, "HSE06": 0.173}, {"member": "Ge", "note": "Its own record lists a doubt. The search's lowest site opens no bond of the surface's caps. A separate start, with the atom inside one of the surface's bonds to H, ended with one Si–H bond open, 0.31 eV higher in r²SCAN+rVV10. That is only a local minimum, and other such structures, which can be far lower, weren't sought.", "r²SCAN+rVV10": 1.299, "rev-vdW-DF2": 1.235, "PBEsol": 0.985, "HSE06": 1.379}, {"member": "Pd", "note": "Its own record lists a doubt, and the adatom is only metastable on the surface. A rearranged structure has an adsorption energy of -4.07 eV in r²SCAN+rVV10. Its lowest site leaves the surface's caps whole. One or two starts with the atom inside the surface's bonds to H gave no converged structure with such a bond open, which doesn't rule out a lower one.", "r²SCAN+rVV10": 0.53, "rev-vdW-DF2": 0.523, "PBEsol": 0.616, "HSE06": 0.525}, {"member": "Ag", "note": "Its own record lists a doubt. The search's lowest site opens no bond of the surface's caps. A separate start, with the atom inside one of the surface's bonds to H, ended with one Si–H bond open, 0.75 eV higher in r²SCAN+rVV10. That is only a local minimum, and other such structures, which can be far lower, weren't sought.", "r²SCAN+rVV10": 0.698, "rev-vdW-DF2": 0.646, "PBEsol": 0.758, "HSE06": 0.486}, {"member": "In", "note": "Its own record lists a doubt. The search's lowest site opens no bond of the surface's caps. A separate start, with the atom inside one of the surface's bonds to H, ended with one Si–H bond open, 0.57 eV higher in r²SCAN+rVV10. That is only a local minimum, and other such structures, which can be far lower, weren't sought.", "r²SCAN+rVV10": 0.338, "rev-vdW-DF2": 0.345, "PBEsol": 0.462, "HSE06": 0.268}, {"member": "Sb", "note": "Its own record lists a doubt. The search's lowest site opens no bond of the surface's caps. A separate start, with the atom inside one of the surface's bonds to H, ended with one Si–H bond open, 0.67 eV higher in r²SCAN+rVV10. That is only a local minimum, and other such structures, which can be far lower, weren't sought.", "r²SCAN+rVV10": 1.993, "rev-vdW-DF2": 1.808, "PBEsol": 1.608, "HSE06": 2.016}, {"member": "Au", "note": "Its own record lists a doubt. The search's lowest site opens no bond of the surface's caps. A separate start, with the atom inside one of the surface's bonds to H, ended with one Si–H bond open, 0.57 eV higher in r²SCAN+rVV10. That is only a local minimum, and other such structures, which can be far lower, weren't sought.", "r²SCAN+rVV10": 1.099, "rev-vdW-DF2": 1.133, "PBEsol": 0.838, "HSE06": 1.216}], "agreement": {"margin": 0.02, "all methods": {"on_each_member's_sign": {"agree": 11, "disagree": 0}, "on_each_pair's_order": {"agree": 47, "disagree": 7, "too_close_to_tell": 1}}, "PBEsol against r²SCAN+rVV10": {"on_each_member's_sign": {"agree": 11, "disagree": 0}, "on_each_pair's_order": {"agree": 49, "disagree": 4, "too_close_to_tell": 2}, "mean_difference": -0.027, "mean_absolute_difference_as_percent_of_the_mean_size": 20.6, "mean_absolute_difference_in_changes_between_members_as_percent_of_their_mean_size": 35.0}, "rev-vdW-DF2 against r²SCAN+rVV10": {"on_each_member's_sign": {"agree": 10, "disagree": 0}, "on_each_pair's_order": {"agree": 43, "disagree": 0, "too_close_to_tell": 2}, "mean_difference": -0.0454, "mean_absolute_difference_as_percent_of_the_mean_size": 7.6, "mean_absolute_difference_in_changes_between_members_as_percent_of_their_mean_size": 11.9}, "HSE06 against r²SCAN+rVV10": {"on_each_member's_sign": {"agree": 10, "disagree": 0}, "on_each_pair's_order": {"agree": 42, "disagree": 2, "too_close_to_tell": 1}, "mean_difference": -0.0555, "mean_absolute_difference_as_percent_of_the_mean_size": 12.3, "mean_absolute_difference_in_changes_between_members_as_percent_of_their_mean_size": 21.0}}}, {"quantity": "adsorption energy, in eV", "methods_and_checks": ["Plane-wave PAW in the DFT code. Sites and paths were searched on a learned potential that was corrected to each member's first method, and were converged in every semilocal one, while any hybrid's values are single points. An adsorption energy is from the clean slab and the free atom, and is negative where the atom binds. Against 26 measured adsorption energies of metal atoms, nearly all on metals, r²SCAN+rVV10's median error is 26% (0.53 eV; always guessing the measured median gives 15%), and it binds too strongly in 21. That misses our mark of 10%."], "members": [{"member": "Na", "note": "Its own record lists a doubt. Its lowest site leaves the surface's caps whole. One or two starts with the atom inside the surface's bonds to H gave no converged structure with such a bond open, which doesn't rule out a lower one.", "r²SCAN+rVV10": -1.093, "rev-vdW-DF2": -0.891, "PBEsol": -1.176, "HSE06+D3(BJ)": -1.146}, {"member": "Mg", "note": "Its own record lists a doubt. The search's lowest site opens no bond of the surface's caps. A separate start, with the atom inside one of the surface's bonds to H, ended with one Si–H bond open, 0.05 eV higher in r²SCAN+rVV10. That is only a local minimum, and the search itself converged a lower one with such a bond open, 0.13 eV under its lowest site.", "r²SCAN+rVV10": -0.634, "rev-vdW-DF2": -0.415, "PBEsol": -0.497, "HSE06+D3(BJ)": -0.619}, {"member": "Al", "note": "Its own record lists a doubt, and the adatom is only metastable on the surface. The search's lowest site opens no bond of the surface's caps. A separate start, with the atom inside one of the surface's bonds to H, ended with one Si–H bond open, 0.15 eV lower in r²SCAN+rVV10. So any barriers are those of a metastable adatom (though in PBEsol the search's site stays the lower), and the barrier to that reaction wasn't calculated. Any adsorption energy in this series is that of the opened structure in r²SCAN+rVV10 and rev-vdW-DF2, and otherwise the site's.", "r²SCAN+rVV10": -1.393, "rev-vdW-DF2": -1.274, "PBEsol": -1.775}, {"member": "Si", "note": "Its own record lists a doubt, and the adatom is only metastable on the surface. A rearranged structure has an adsorption energy of -3.54 eV in r²SCAN+rVV10. Its lowest site has opened a bond of the surface's caps.", "r²SCAN+rVV10": -2.844, "rev-vdW-DF2": -2.852, "PBEsol": -3.109, "HSE06+D3(BJ)": -2.873}, {"member": "Ti", "note": "Its own record lists a doubt, and the adatom is only metastable on the surface. A rearranged structure has an adsorption energy of -3.18 eV in r²SCAN+rVV10. The search's lowest site opens no bond of the surface's caps. A separate start, with the atom inside one of the surface's bonds to H, ended with one Si–H bond open, 0.65 eV higher in r²SCAN+rVV10. That is only a local minimum, and the search itself converged a lower one with such a bond open, 0.00 eV above its lowest site.", "r²SCAN+rVV10": -2.95, "rev-vdW-DF2": -3.321, "PBEsol": -4.094, "HSE06+D3(BJ)": -2.925}, {"member": "V", "note": "Its own record lists a doubt. The search's lowest site opens no bond of the surface's caps. A separate start, with the atom inside one of the surface's bonds to H, ended with one Si–H bond open, 0.80 eV higher in r²SCAN+rVV10. That is only a local minimum, and the search itself converged a lower one with such a bond open, 0.46 eV above its lowest site.", "r²SCAN+rVV10": -2.824, "rev-vdW-DF2": -2.959, "PBEsol": -3.634, "HSE06+D3(BJ)": -2.535}, {"member": "Cr", "note": "Its own record lists a doubt, and the adatom is only metastable on the surface. The search's lowest site opens no bond of the surface's caps. A separate start, with the atom inside one of the surface's bonds to H, ended with one Si–H bond open, 0.39 eV higher in r²SCAN+rVV10. That is only a local minimum, and other such structures, which can be far lower, weren't sought.", "r²SCAN+rVV10": -1.535, "rev-vdW-DF2": -1.686, "PBEsol": -2.274, "HSE06+D3(BJ)": -1.519}, {"member": "Mn", "note": "Its own record lists a doubt, and the adatom is only metastable on the surface. A rearranged structure has an adsorption energy of -1.76 eV in r²SCAN+rVV10. The search's lowest site opens no bond of the surface's caps. A separate start, with the atom inside one of the surface's bonds to H, ended with one Si–H bond open, 0.07 eV higher in r²SCAN+rVV10. That is only a local minimum, and other such structures, which can be far lower, weren't sought.", "r²SCAN+rVV10": -1.445, "rev-vdW-DF2": -1.51, "PBEsol": -2.379, "HSE06+D3(BJ)": -0.938}, {"member": "Fe", "note": "Its own record lists a doubt, and the adatom is only metastable on the surface. A rearranged structure has an adsorption energy of -3.21 eV in r²SCAN+rVV10. The search's lowest site opens no bond of the surface's caps. A separate start, with the atom inside one of the surface's bonds to H, ended with one Si–H bond open, 1.58 eV higher in r²SCAN+rVV10. That is only a local minimum, and other such structures, which can be far lower, weren't sought.", "r²SCAN+rVV10": -2.852, "rev-vdW-DF2": -3.13, "PBEsol": -4.102, "HSE06+D3(BJ)": -1.476}, {"member": "Co", "note": "Its own record lists a doubt. The search's lowest site opens no bond of the surface's caps. A separate start, with the atom inside one of the surface's bonds to H, ended with one Si–H bond open, 2.14 eV higher in r²SCAN+rVV10. That is only a local minimum, and other such structures, which can be far lower, weren't sought.", "r²SCAN+rVV10": -3.49, "rev-vdW-DF2": -3.906, "PBEsol": -4.933, "HSE06+D3(BJ)": -2.086}, {"member": "Ni", "note": "Its own record lists a doubt, and the adatom is only metastable on the surface. The search's lowest site opens no bond of the surface's caps. A separate start, with the atom inside one of the surface's bonds to H, ended with one Si–H bond open, 2.68 eV higher in r²SCAN+rVV10. That is only a local minimum, and other such structures, which can be far lower, weren't sought.", "r²SCAN+rVV10": -4.134, "rev-vdW-DF2": -4.104, "PBEsol": -5.031, "HSE06+D3(BJ)": -3.073}, {"member": "Cu", "note": "Its own record lists a doubt, and the adatom is only metastable on the surface. A rearranged structure has an adsorption energy of -2.24 eV in r²SCAN+rVV10. The search's lowest site opens no bond of the surface's caps. A separate start, with the atom inside one of the surface's bonds to H, ended with one Si–H bond open, 0.68 eV higher in r²SCAN+rVV10. That is only a local minimum, and other such structures, which can be far lower, weren't sought.", "r²SCAN+rVV10": -1.797, "rev-vdW-DF2": -1.771, "PBEsol": -2.131, "HSE06+D3(BJ)": -1.191}, {"member": "Zn", "note": "Its own record lists a doubt, and the adatom is only metastable on the surface. The search's lowest site opens no bond of the surface's caps. A separate start, with the atom inside one of the surface's bonds to H, ended with one Si–H bond open, 0.26 eV lower in r²SCAN+rVV10. So any barriers are those of a metastable adatom, and the barrier to that reaction wasn't calculated. Any adsorption energy in this series is that of the opened structure.", "r²SCAN+rVV10": -0.528, "rev-vdW-DF2": -0.178, "PBEsol": -0.436}, {"member": "Ga", "note": "Its own record lists a doubt. The search's lowest site opens no bond of the surface's caps. A separate start, with the atom inside one of the surface's bonds to H, ended with one Si–H bond open, 0.21 eV higher in r²SCAN+rVV10. That is only a local minimum, and other such structures, which can be far lower, weren't sought.", "r²SCAN+rVV10": -1.134, "rev-vdW-DF2": -1.133, "PBEsol": -1.546, "HSE06+D3(BJ)": -1.192}, {"member": "Ge", "note": "Its own record lists a doubt. The search's lowest site opens no bond of the surface's caps. A separate start, with the atom inside one of the surface's bonds to H, ended with one Si–H bond open, 0.31 eV higher in r²SCAN+rVV10. That is only a local minimum, and other such structures, which can be far lower, weren't sought.", "r²SCAN+rVV10": -2.548, "rev-vdW-DF2": -2.548, "PBEsol": -2.709, "HSE06+D3(BJ)": -2.631}, {"member": "Zr", "note": "Its own record lists a doubt, and the adatom is only metastable on the surface. A rearranged structure has an adsorption energy of -4.09 eV in r²SCAN+rVV10. Its lowest site has opened a bond of the surface's caps.", "r²SCAN+rVV10": -3.766, "rev-vdW-DF2": -4.111, "PBEsol": -5.072, "HSE06+D3(BJ)": -4.099}, {"member": "Nb", "note": "Its own record lists a doubt, and the adatom is only metastable on the surface. Its lowest site has opened a bond of the surface's caps.", "r²SCAN+rVV10": -3.397, "rev-vdW-DF2": -3.789, "PBEsol": -4.608, "HSE06+D3(BJ)": -3.535}, {"member": "Mo", "note": "Its own record lists a doubt, and the adatom is only metastable on the surface. A rearranged structure has an adsorption energy of -3.42 eV in r²SCAN+rVV10. The search's lowest site opens no bond of the surface's caps. A separate start, with the atom inside one of the surface's bonds to H, ended with one Si–H bond open, 0.95 eV higher in r²SCAN+rVV10. That is only a local minimum, and the search itself converged a lower one with such a bond open, 0.15 eV above its lowest site.", "r²SCAN+rVV10": -2.638, "rev-vdW-DF2": -3.341, "PBEsol": -4.081, "HSE06+D3(BJ)": -2.668}, {"member": "Ru", "note": "Its own record lists a doubt, and the adatom is only metastable on the surface. A rearranged structure has an adsorption energy of -5.01 eV in r²SCAN+rVV10. The search's lowest site opens no bond of the surface's caps. A separate start, with the atom inside one of the surface's bonds to H, ended with one Si–H bond open, 1.60 eV higher in r²SCAN+rVV10. That is only a local minimum, and other such structures, which can be far lower, weren't sought.", "r²SCAN+rVV10": -4.531, "rev-vdW-DF2": -4.975, "PBEsol": -5.867, "HSE06+D3(BJ)": -4.167}, {"member": "Rh", "note": "Its own record lists a doubt, and the adatom is only metastable on the surface. A rearranged structure has an adsorption energy of -4.77 eV in r²SCAN+rVV10. The search's lowest site opens no bond of the surface's caps. A separate start, with the atom inside one of the surface's bonds to H, ended with one Si–H bond open, 1.05 eV higher in r²SCAN+rVV10. That is only a local minimum, and other such structures, which can be far lower, weren't sought.", "r²SCAN+rVV10": -4.619, "rev-vdW-DF2": -4.853, "PBEsol": -5.734, "HSE06+D3(BJ)": -4.258}, {"member": "Pd", "note": "Its own record lists a doubt, and the adatom is only metastable on the surface. A rearranged structure has an adsorption energy of -4.07 eV in r²SCAN+rVV10. Its lowest site leaves the surface's caps whole. One or two starts with the atom inside the surface's bonds to H gave no converged structure with such a bond open, which doesn't rule out a lower one.", "r²SCAN+rVV10": -3.507, "rev-vdW-DF2": -3.138, "PBEsol": -3.784, "HSE06+D3(BJ)": -3.072}, {"member": "Ag", "note": "Its own record lists a doubt. The search's lowest site opens no bond of the surface's caps. A separate start, with the atom inside one of the surface's bonds to H, ended with one Si–H bond open, 0.75 eV higher in r²SCAN+rVV10. That is only a local minimum, and other such structures, which can be far lower, weren't sought.", "r²SCAN+rVV10": -1.197, "rev-vdW-DF2": -1.0, "PBEsol": -1.508, "HSE06+D3(BJ)": -1.076}, {"member": "In", "note": "Its own record lists a doubt. The search's lowest site opens no bond of the surface's caps. A separate start, with the atom inside one of the surface's bonds to H, ended with one Si–H bond open, 0.57 eV higher in r²SCAN+rVV10. That is only a local minimum, and other such structures, which can be far lower, weren't sought.", "r²SCAN+rVV10": -1.093, "rev-vdW-DF2": -1.104, "PBEsol": -1.447, "HSE06+D3(BJ)": -1.281}, {"member": "Sn", "note": "Its own record lists a doubt. The search's lowest site opens no bond of the surface's caps. A separate start, with the atom inside one of the surface's bonds to H, ended with one Si–H bond open, 0.50 eV higher in r²SCAN+rVV10. That is only a local minimum, and other such structures, which can be far lower, weren't sought.", "r²SCAN+rVV10": -2.167, "rev-vdW-DF2": -2.189, "PBEsol": -2.287, "HSE06+D3(BJ)": -2.341}, {"member": "Sb", "note": "Its own record lists a doubt. The search's lowest site opens no bond of the surface's caps. A separate start, with the atom inside one of the surface's bonds to H, ended with one Si–H bond open, 0.67 eV higher in r²SCAN+rVV10. That is only a local minimum, and other such structures, which can be far lower, weren't sought.", "r²SCAN+rVV10": -2.14, "rev-vdW-DF2": -2.205, "PBEsol": -2.215, "HSE06+D3(BJ)": -2.299}, {"member": "Hf", "note": "Its own record lists a doubt, and the adatom is only metastable on the surface. A rearranged structure has an adsorption energy of -4.57 eV in r²SCAN+rVV10. Its lowest site has opened a bond of the surface's caps.", "r²SCAN+rVV10": -4.216, "rev-vdW-DF2": -4.102, "PBEsol": -4.613, "HSE06+D3(BJ)": -4.103}, {"member": "Ta", "note": "Its own record lists a doubt, and the adatom is only metastable on the surface. Its lowest site has opened a bond of the surface's caps.", "r²SCAN+rVV10": -4.434, "rev-vdW-DF2": -4.467, "PBEsol": -5.303, "HSE06+D3(BJ)": -4.285}, {"member": "W", "note": "Its own record lists a doubt, and the adatom is only metastable on the surface. A rearranged structure has an adsorption energy of -4.90 eV in r²SCAN+rVV10. Its lowest site has opened a bond of the surface's caps.", "r²SCAN+rVV10": -3.713, "rev-vdW-DF2": -4.34, "PBEsol": -5.016, "HSE06+D3(BJ)": -3.635}, {"member": "Re", "note": "Its own record lists a doubt, and the adatom is only metastable on the surface. A rearranged structure has an adsorption energy of -5.02 eV in r²SCAN+rVV10. Its lowest site has opened a bond of the surface's caps.", "r²SCAN+rVV10": -4.243, "rev-vdW-DF2": -4.363, "PBEsol": -5.45, "HSE06+D3(BJ)": -3.803}, {"member": "Os", "note": "Its own record lists a doubt, and the adatom is only metastable on the surface. The search's lowest site opens no bond of the surface's caps. A separate start, with the atom inside one of the surface's bonds to H, gives no value, as it stuck in a high minimum in r²SCAN+rVV10, from which rev-vdW-DF2 relaxed on to a lower structure or spin.", "r²SCAN+rVV10": -5.774, "rev-vdW-DF2": -5.978, "PBEsol": -6.819, "HSE06+D3(BJ)": -5.391}, {"member": "Ir", "note": "Its own record lists a doubt, and the adatom is only metastable on the surface. The search's lowest site opens no bond of the surface's caps. A separate start, with the atom inside one of the surface's bonds to H, ended with one Si–H bond open, 0.84 eV higher in r²SCAN+rVV10. That is only a local minimum, and the search itself converged a lower one with such a bond open, 0.64 eV above its lowest site.", "r²SCAN+rVV10": -5.804, "rev-vdW-DF2": -5.884, "PBEsol": -6.762, "HSE06+D3(BJ)": -5.354}, {"member": "Pt", "note": "Its own record lists a doubt, and the adatom is only metastable on the surface. A rearranged structure has an adsorption energy of -5.40 eV in r²SCAN+rVV10. The search's lowest site opens no bond of the surface's caps. A separate start, with the atom inside one of the surface's bonds to H, ended with one Si–H bond open, 0.00 eV higher in r²SCAN+rVV10. That is only a local minimum, and other such structures, which can be far lower, weren't sought.", "r²SCAN+rVV10": -5.031, "rev-vdW-DF2": -4.991, "PBEsol": -5.61, "HSE06+D3(BJ)": -4.691}, {"member": "Au", "note": "Its own record lists a doubt. The search's lowest site opens no bond of the surface's caps. A separate start, with the atom inside one of the surface's bonds to H, ended with one Si–H bond open, 0.57 eV higher in r²SCAN+rVV10. That is only a local minimum, and other such structures, which can be far lower, weren't sought.", "r²SCAN+rVV10": -2.392, "rev-vdW-DF2": -2.145, "PBEsol": -2.321, "HSE06+D3(BJ)": -2.074}, {"member": "Pb", "note": "Its own record lists a doubt. The search's lowest site opens no bond of the surface's caps. A separate start, with the atom inside one of the surface's bonds to H, ended with one Si–H bond open, 0.52 eV higher in r²SCAN+rVV10. That is only a local minimum, and other such structures, which can be far lower, weren't sought.", "r²SCAN+rVV10": -1.923, "rev-vdW-DF2": -2.001, "PBEsol": -2.066, "HSE06+D3(BJ)": -2.116}, {"member": "Bi", "note": "Its own record lists a doubt. The search's lowest site opens no bond of the surface's caps. A separate start, with the atom inside one of the surface's bonds to H, ended with one Si–H bond open, 0.71 eV higher in r²SCAN+rVV10. That is only a local minimum, and other such structures, which can be far lower, weren't sought.", "r²SCAN+rVV10": -1.783, "rev-vdW-DF2": -1.956, "PBEsol": -1.934, "HSE06+D3(BJ)": -2.025}], "agreement": {"margin": 0.02, "all methods": {"on_each_member's_sign": {"agree": 35, "disagree": 0}, "on_each_pair's_order": {"agree": 516, "disagree": 70, "too_close_to_tell": 9}}, "rev-vdW-DF2 against r²SCAN+rVV10": {"on_each_member's_sign": {"agree": 35, "disagree": 0}, "on_each_pair's_order": {"agree": 568, "disagree": 15, "too_close_to_tell": 12}, "mean_difference": -0.0869, "mean_absolute_difference_as_percent_of_the_mean_size": 6.9, "mean_absolute_difference_in_changes_between_members_as_percent_of_their_mean_size": 17.0}, "PBEsol against r²SCAN+rVV10": {"on_each_member's_sign": {"agree": 35, "disagree": 0}, "on_each_pair's_order": {"agree": 556, "disagree": 29, "too_close_to_tell": 10}, "mean_difference": -0.65, "mean_absolute_difference_as_percent_of_the_mean_size": 23.5, "mean_absolute_difference_in_changes_between_members_as_percent_of_their_mean_size": 34.9}, "HSE06+D3(BJ) against r²SCAN+rVV10": {"on_each_member's_sign": {"agree": 33, "disagree": 0}, "on_each_pair's_order": {"agree": 477, "disagree": 42, "too_close_to_tell": 9}, "mean_difference": 0.217, "mean_absolute_difference_as_percent_of_the_mean_size": 10.8, "mean_absolute_difference_in_changes_between_members_as_percent_of_their_mean_size": 27.5}}}]}